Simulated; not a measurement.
{"formula": "MgRhIr2", "space_group": "Imm2", "property": "orbital make-up of the electronic states", "method": {"name": "r²SCAN, with Löwdin's projections of the states", "program": "our DFT code", "known_error": "In our tests on 61 crystals, our DFT code and VASP agreed within 0.05 eV on a centre and 1 point on a share nine times in ten, but another choice of orbitals often changes a share by 10 to 60% of itself, and typically moves a centre by 0.1 eV, or by 0.3 for an early metal's d and 0.7 for a metal's p."}, "notes": ["Our DFT code projects the states on free atoms' orbitals, made orthogonal by Löwdin's method, and our own script averages over energy, so counts and shares are approximate.", "A shell's centre is the mean energy of the middle 80% of its filled states, over all its element's atoms, and its marks are the means around their 10% and 90% points. Its count includes its share of the bonds, so a formally empty shell has one too.", "Energies are from the Fermi level, and states are counted down to −12 eV. A shell may have gaps between its marks, so its centre is a mean and needn't be a level. Weight in a distant band can pull a mark far out, and the centre too.", "Densities of states are of both spins, and are converged to about 5%, except beside narrow peaks and in dips. Those at the Fermi level are averaged over about 0.1 eV, so beside a steep edge they take in its tail.", "The rest of the states lies in shells that aren't named, such as most elements' outer s, or in no orbital, as between the atoms. Most metals' empty p shells aren't projected on, so their neighbours' counts and shares take in part of that weight.", "These states are calculated without spin–orbit coupling, which would split Ir 5d."], "structure": {"cell": {"a": 2.747, "b": 8.792, "c": 4.731}, "sites": [["Mg", "2a", 0, 0, 0], ["Rh", "2b", 0, 0.5, 0.0148], ["Ir", "4d", 0, 0.2453, 0.3312]], "relaxed_in": "r²SCAN", "starting_structure": "a calculated one, made by putting other elements into a structure from the Materials Project or the Crystallography Open Database and relaxing it with the learned potential PET-OMat"}, "values": {"filled_shells": {"Rh 4d": {"electrons_per_atom": 8.4, "centre_eV": -3.03, "lower_mark_eV": -5.5, "upper_mark_eV": -1.0}, "Ir 5d": {"electrons_per_atom": 8.0, "centre_eV": -3.37, "lower_mark_eV": -5.9, "upper_mark_eV": -0.9}}, "states_at_the_fermi_level_per_eV_per_atom": 0.47, "mean_states_per_eV_per_atom_in_ranges_from_the_fermi_level": {"−1.5 to 0 eV": 0.86, "−0.3 to 0 eV": 0.51, "0 to 0.3 eV": 0.52, "0 to 1.5 eV": 0.69}, "shares_at_the_fermi_level_percent": {"Ir 5d": 63, "Rh 4d": 25, "the rest": 12}, "states_at_the_fermi_level_per_eV_per_atom_of_its_element": {"Rh 4d": 0.47, "Ir 5d": 0.59}}, "ground_state": {"method": "r²SCAN", "program": "our DFT code", "energy_above_hull_meV_per_atom": 0, "magnetic_order": "none"}, "notes_on_the_results": {"notes": ["Within 1.5 eV of the Fermi level the density of states, per eV and atom and averaged over about 0.1 eV, is highest (1.24) at the lower end of that range. Within 1.5 eV of the Fermi level it is lowest (0.40) at the upper end of that range."]}, "run_times": {"this_property": ["Our DFT code, r²SCAN single point with density of states (4 atoms, 13×13×13 k-mesh, 25×25×25 k-mesh for the density of states): 34 s on 16 vCPUs (AMD EPYC)."]}}